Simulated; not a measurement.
{"formula": "Nb2PdSn", "space_group": "Immm", "property": "Bader charges", "method": {"name": "r²SCAN, with Bader's analysis of the density", "program": "our DFT code", "known_error": "In our tests on over 100 crystals, our DFT code's and VASP's mean charges of an element differed by 0.01 e in the median, and by about 0.3 e at most, in perchlorates, where our DFT code's match a calculation with all the electrons."}, "notes": ["A Bader charge is not an oxidation state: in a salt it's usually smaller, and in an alloy it also counts how the atoms share the space.", "Our own script averages the atoms' charges, and gives any maximum of the density on a bond between two like atoms of a non-metal or metalloid to those atoms.", "Electrons between the atoms, as in an electride, count as an atom's unless the density has a maximum there.", "The values leave out spin–orbit coupling."], "structure": {"cell": {"a": 3.786, "b": 4.104, "c": 9.087}, "sites": [["Nb", "4i", 0, 0, 0.2477], ["Pd", "2b", 0, 0.5, 0.5], ["Sn", "2d", 0.5, 0, 0.5]], "relaxed_in": "r²SCAN", "starting_structure": "a calculated one from the Alexandria database"}, "values": {"mean_charges_e": {"Nb": 0.64, "Pd": -1.08, "Sn": -0.19}, "mean_basin_volumes_Å3": {"Nb": 15.9, "Pd": 19.3, "Sn": 19.4}}, "ground_state": {"method": "r²SCAN", "program": "our DFT code", "energy_above_hull_meV_per_atom": 15, "magnetic_order": "none"}, "run_times": {"this_property": ["Our DFT code, r²SCAN single point with Bader charges (4 atoms, 3,072 k-points): 32 s on 4 vCPUs (AMD EPYC)."]}}